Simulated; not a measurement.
{"formula": "NaSbO3", "space_group": "R-3", "property": "band gap under pressure", "method": {"name": "r²SCAN, from cells of slightly less and more volume with the shape and atoms relaxed, at 0 K", "program": "dft", "known_error": "In our tests of r²SCAN on nine mostly stiff crystals without moments, the gap's dE/d ln V was on average 1.0 eV from the measured one and its dE/dP 7 meV per GPa, though a soft crystal's error per GPa can be many times that."}, "notes": ["The slopes leave out spin–orbit coupling, which can change them.", "The remaining notes are on the crystal's structure and ground state.", "The gap in r²SCAN is typically 20 to 30% too narrow, by our tests."], "caution": "The crystal's structure or ground state is in some doubt; see the notes after the results.", "values": {"gap_slope_with_pressure_meV_per_GPa": 54.9, "gap_slope_with_log_volume_eV": -4.07, "least_direct_gap_slope_with_log_volume_eV": -4.38, "hydrostatic_bulk_modulus_GPa": 74.2}, "structure": {"cell": {"a": 5.313, "c": 15.901}, "sites": [["Na", "6c", 0, 0, 0.1396], ["Sb", "6c", 0, 0, 0.3393], ["O", "18f", 0.0102, 0.3881, 0.9295]], "relaxed_in": "r²SCAN", "starting_structure": "a measured one from the Crystallography Open Database"}, "ground_state": {"method": "r²SCAN", "program": "dft", "energy_above_hull_meV_per_atom": 0, "band_gap_eV": 3.61, "band_gap_with_spin_orbit_eV": 3.62, "magnetic_order": "none"}, "notes_on_the_results": {"notes": ["With 2% less and more volume (steps of 0.02 in ln V), and the shape and atoms relaxed, the pressure changes by +1.57 and −1.40 GPa, which is a bulk modulus of 74.2 GPa. Each 1% of volume changes a by 0.17% and c by 0.66%.", "The r²SCAN gap changes by +82 meV when squeezed and by −81 meV when stretched, so dE/d ln V is −4.07 eV and dE/dP is 54.9 meV per GPa.", "The least direct gap changes by +89 meV when squeezed and by −87 meV when stretched, so its dE/d ln V is −4.38 eV and its dE/dP is 59.1 meV per GPa.", "The remaining notes are on the crystal's structure and ground state.", "Learned potentials relaxed some other structures of this formula and put them higher, and DFT didn't calculate them, so one may still be lower."]}, "run_times": {"this_property": ["r²SCAN relaxation in a fixed cell, 5 runs (10 atoms, 320 k-points): from 6 s (1 step) to 10 s (5 steps) on 16 vCPUs (AMD EPYC), summing to 42 s.", "r²SCAN single point with band energies, 3 runs (10 atoms, 81 k-points, bands at 52 k-points): 7 to 9 s each on 4 vCPUs (AMD EPYC), summing to 24 s.", "Together these used 13 vCPU-minutes."]}}